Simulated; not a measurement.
{"formula": "CaSnN2", "space_group": "R-3m", "property": "refractive index and optical absorption", "method": {"name": "r²SCAN by independent particles, moved to HSE06's gap, without excitons, local fields, phonons or spin–orbit coupling", "program": "dft", "known_error": "In our tests on 54 crystals with direct gaps over 1.2 eV, it missed the refractive index measured below the gap by 3% on average, while Abbe numbers were about a quarter too high, and absorption near the edge was often only half the measured."}, "notes": ["The onsets share the error of HSE06's gap. In our tests on 150 semiconductors to which it gave 1 to 4 eV, HSE06 missed the measured gap by 0.3 eV on average, and was up to about 1 eV too narrow in ionic ones.", "The remaining notes are on the crystal's structure and ground state.", "The gap in r²SCAN is typically 20 to 30% too narrow, by our tests."], "structure": {"cell": {"a": 3.308, "c": 16.536}, "sites": [["Ca", "3a", 0, 0, 0], ["Sn", "3b", 0, 0, 0.5], ["N", "6c", 0, 0, 0.2393]], "relaxed_in": "r²SCAN", "starting_structure": "a calculated one from the Alexandria database"}, "values": {"refractive_index_at_long_wavelengths": 2.48, "electronic_permittivity": 6.16, "refractive_index_at_589_nm": 2.6, "refractive_index_at_589_nm_by_polarisation": {"across c": 2.64, "along c": 2.52}, "birefringence_at_long_wavelengths": 0.109, "birefringence_at_589_nm": 0.116, "abbe_number": 16, "onset_of_direct_absorption_at_1_per_μm_eV": 2.95, "onset_above_band_gap_eV": 0.18, "onset_of_direct_absorption_at_10_per_μm_eV": 4.03, "direct_absorption_at_589_nm_per_μm": 0, "efficiency_of_an_ideal_solar_cell_0.5_μm_thick_by_direct_absorption_percent": 4.9}, "ground_state": {"method": "r²SCAN", "program": "dft", "energy_above_hull_meV_per_atom": 0, "magnetic_order": "none"}, "notes_on_the_results": {"notes": ["Every transition is moved up by 0.67 eV, which makes the least direct gap 2.83 eV, as in HSE06. The band gap in HSE06 is 2.77 eV, and without phonons nothing is absorbed between the two.", "The transition across r²SCAN's least direct gap, at Γ, is allowed: its Kane energy 2|p|²/m is 3.16 eV, as a mean over polarisations (0.00 across c and 9.5 along c).", "Some polarisation reaches 1 per μm at 2.85 eV, and at 3.28 eV all of them do, a spread of 0.43 eV. By axis, it is first reached at 3.28 eV across c and 2.85 eV along c.", "Up to 10 eV, the mean ε₂, smoothed, has peaks of 8.8 at 5.6 eV and 12 at 7.1 eV.", "Sunlight (AM1.5G) offers 3.3 mA/cm² above the band gap of 2.77 eV, of which a film 500 nm thick on a mirror, with no reflection at its front, absorbs 2.2 by direct transitions. With only the radiative loss of a perfect absorber with that gap, a film's efficiency would be 4.9%."]}, "run_times": {"this_property": ["HSE06 single point with band energies (4 atoms, 196 k-points, bands at 3 k-points): 10 s on 16 vCPUs (AMD EPYC).", "r²SCAN single point with independent-particle optics, 2 runs (4 atoms, 338 k-points): 5 s (1 k-point for the optics, 12 empty bands) and 71 s (18 empty bands) on 4 vCPUs (AMD EPYC).", "Together these used 7.7 vCPU-minutes."]}}